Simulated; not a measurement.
{"formula": "Li3CaCrN3", "space_group": "R-3", "property": "altermagnetism and spin splitting", "method": {"name": "r²SCAN", "program": "dft", "known_error": "Its classing of a given order agreed with a second analysis for all 137 antiferromagnets in our tests, so it is as sure as the calculated order and structure."}, "notes": ["The remaining notes are on the crystal's structure and ground state.", "r²SCAN can choose the wrong magnetic order, or give one to a crystal that really has none.", "r²SCAN puts the magnetic metals Cr, Fe and Co too low in energy beside many of their compounds, so this crystal's energy above the hull may be too high."], "caution": "The crystal's structure or ground state is in some doubt; see the notes after the results.", "values": {"is_altermagnet": false, "largest_spin_moment_within_a_sphere_μB": 0.55}, "structure": {"cell": {"a": 5.696, "c": 18.429}, "sites": [["Li", "18f", 0.0234, 0.3917, 0.3707], ["Ca", "6c", 0, 0, 0.1623], ["Cr", "6c", 0, 0, 0.4383], ["N", "18f", 0.0055, 0.3012, 0.5872]], "relaxed_in": "r²SCAN", "starting_structure": "a calculated one from the Open Quantum Materials Database"}, "ground_state": {"method": "r²SCAN", "program": "dft", "energy_above_hull_meV_per_atom": 1, "magnetic_order": "antiferromagnetic"}, "notes_on_the_results": {"notes": ["In the calculated order, spins are parallel out to 2.27 Å, and opposed in all of the Cr–Cr pairs at 5.08 Å and in none at 5.70 Å. The real crystal's pattern can be another.", "It isn't an altermagnet, since a translation takes one spin's atoms to the other's, which makes the two spins' bands the same at every k-point. None of the orders that were searched is one.", "The remaining notes are on the crystal's structure and ground state.", "Without a U, the gap in r²SCAN of a compound with moments on an open d shell can be several times too narrow."]}}